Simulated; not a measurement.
{"property": "binding of a point defect to a dislocation", "host": "SiC", "host_structure": "zinc-blende", "dislocation": "Lomer edge dislocation", "burgers_vector": "1/2⟨110⟩, 3.08 Å long", "line": "⟨110⟩", "glide_plane": "{001}", "core": "C core", "form": "5/7 ring (rings as seen along the line)", "defect": "interstitial N", "definition": "The defect's energy in the perfect crystal less that at its best place found at the core, each over the same cell without it, so that a positive value means attraction. The defect is defined by the atoms added and removed, and may take any shape. The main value has the Fermi level at the middle of each method's own gap, and on each side the charge that HSE06 makes stable there, among those found. The cores' own bands keep their filling.", "cell": "A periodic cell of 560 atoms, 12.3 Å long along the line, has two straight dislocations of opposite sign. Each lies 15 Å from the nearest other, and the cell was strained to cancel its mean stress, except along the line. The two cores are chemically unlike. One dislocation takes the defect.", "method": "Plane-wave PAW DFT in our DFT code, at 0 K, with no vibrations or spin–orbit coupling. Every run has a cutoff of 330 eV (the middle of its fade, and below the program's default for many elements) and Gaussian smearing of 0.01 eV. r²SCAN relaxed the structures, at its own lattice. The values in HSE06 and a dielectric-dependent r²SCAN hybrid (15.3% exact exchange, which is 1/ε∞ in r²SCAN) are single points on those. Each supercell's energy follows our DFT code's search for lower electronic states, magnetic ones included. The reference is a perfect supercell of 576 atoms with the same length along the line. Forces are under 0.02 eV/Å, at the k-point (¼, ¼, ¼). Charged cells have Kumagai and Oba's correction, with r²SCAN's static permittivity (a mean of 9.8), and the two cells are aligned by the potential at the atoms farthest from the cores. A charge counts only where our own test finds its carriers bound to the defect, and not spread through the cell or along a core. A carrier that only a hybrid's own relaxation would trap is missed.", "search": "At the core the learned potential PET-MAD made 94 relaxations, from unlike hollows and other places and from random leaps. At each charge of the main search another learned potential relaxed 74 starts. In 168 more in all, the interstitial had changed places with a near atom. DFT relaxed 24 structures: the lowest of those, and at other charges its own lowest and some with a bond opened. The perfect crystal was searched likewise, with 14 in DFT.", "known_errors": "This kind of calculation missed its small check against measurements. In Si, r²SCAN binds neutral O 44% and neutral B 90% more strongly than measured, and neutral Au 53% more weakly, though measurements average over sites. A weaker check of sites, mostly against images of nitride alloys, passed with 9 of 10: in eight cases in GaN, AlN and diamond (four from one experiment) r²SCAN puts the solute on the observed side of the core, as its size alone would, and in GaN it picks the dislocation that gathers more Al, but not the one that gathers more Mg. Binding energies in other hosts, and the charge levels, are unchecked. In 15 repeats, a cell with 1.8 times the atoms changed r²SCAN's binding by 0.025 eV (3%) on average, and by up to 0.08 eV (20%) for a charged dopant in GaAs. In 5, a longer line changed it by 0.016 eV (1%) on average. In 29 random cases, two searches from different seeds, one twice as wide and neither with exchanges of atoms, gave main values within 0.05 eV in 25. For a vacancy and an interstitial in SiC they differed by 0.6 and 0.7 eV (19 and 66%). In 6 cases the energy at some charge differed by over 0.1 eV, so the other charges and the levels are less sure. On 67 bindings in 14 semiconductors, r²SCAN in VASP differed by 0.024 eV (2%) on average, and at most by 0.18 eV (43%), for Cu in InP. That leaves out five in which VASP ended in another spin state, and those in which it gave no value. In 58 tests of r²SCAN, PBEsol and RPBE on small cells, these settings gave forces within 0.5% of those at 600 eV with the default cores.", "doubts": ["Some of these results are doubtful; see the notes after them."], "charge": {"at_the_core": 1, "in_the_perfect_crystal": 1}, "by_place": {"about": "r²SCAN's binding at each unlike place that it relaxed, with the charge −1 there and in the perfect crystal. It leaves out 1 where the defect didn't hold that charge or the other dislocation changed, which may be lower. ", "columns": ["x from the core's middle (Å)", "y", "the clean site's volume (% over the crystal's)", "nearest atoms", "binding (eV)"], "rows": [[-0.8, -2.0, 11.5, "1 C + 1 Si at 1.43–1.64 Å", 3.67], [-0.8, -2.0, 12.0, "1 C + 1 Si at 1.47–1.66 Å", 3.65], [-2.8, 0.0, 0.5, "1 C + 1 Si at 1.40–1.67 Å"]]}, "structures_in_r²SCAN": {"about": "Of the main states. Atoms are given in Å from the guest, with z along the line, and at the core y normal to {001}. An interstitial's clean site is the six nearest atoms of the clean cell. A Löwdin charge depends on its basis, and suits only a comparison of the two places.", "clean_core": {"period_ang": 3.08, "in_6.16_ang_of_line": {"rings_of_3_4_5_or_7_atoms": {"5": 4, "7": 4}, "atoms_without_their_four_usual_neighbours": {"C bonded to 1 C and 3 Si": 4}}, "shortest_and_longest_bonds_ang": {"Si–C": [1.79, 2.07], "C–C": [1.64, 1.64]}, "least_and_greatest_bond_angle_deg": [92, 129]}, "at_the_core": {"ang_from_the_core's_middle": 4.2, "side": "level with its middle", "clean_site's_Voronoi_volume_percent_over_the_crystal's": 3.3, "electron's_potential_energy_at_the_clean_site_over_the_far_atoms'_eV": -0.18, "nearest_atoms": "3 Si at 1.73–1.77 Å", "host_atoms_that_moved_over_0.3_bonds": 2, "Lowdin_charge_e": -0.97, "moment_added_to_the_cell_muB": 0.0, "charge_correction_eV": 0.08, "atoms": ["N 0.00 0.00 0.00", "Si 1.06 -1.37 0.00", "Si 0.02 0.89 1.52", "Si 0.02 0.89 -1.52", "C 2.76 -0.34 0.00", "C -2.84 0.18 0.00", "C -1.28 2.14 1.55", "C -1.28 2.14 -1.55", "C 1.60 1.95 1.56", "C 1.60 1.95 -1.56", "C 0.77 -2.50 1.51", "C 0.77 -2.50 -1.52", "C -0.41 -0.24 3.03", "C -0.40 -0.24 -3.03", "Si -2.67 -1.64 0.00"]}, "in_the_perfect_crystal": {"nearest_atoms": "1 C + 2 Si at 1.32–1.76 Å", "host_atoms_that_moved_over_0.3_bonds": 1, "Lowdin_charge_e": -0.62, "moment_added_to_the_cell_muB": 0.0, "guest's_Hirshfeld_moment_muB": 0.11, "charge_correction_eV": 0.1, "atoms": ["N 0.00 0.00 0.00", "C 1.08 -0.76 0.00", "Si -0.48 0.38 1.65", "Si -0.52 0.32 -1.65", "Si 0.67 -2.55 -0.05", "Si 2.63 0.21 0.05", "C -0.36 2.16 -1.56", "C -2.16 -0.38 1.56", "C -0.36 2.21 1.59", "C -2.20 -0.40 -1.59", "Si -1.23 2.78 0.01", "Si -3.04 0.24 -0.01", "C 0.55 -0.41 -3.02", "C 0.57 -0.39 3.02", "C -1.17 -2.91 -0.02", "C 2.35 2.07 0.02"]}}, "notes_on_the_results": {"doubts": ["Atoms over two bonds from the defect moved by up to 0.9 Å, so the core has shifted or been rebuilt, and the value holds for one defect in each 12 Å of line.", "So whatever happens over about 5 Å from a core may owe more to the cell than to a lone dislocation."]}, "run_times": ["r²SCAN relaxation of the host alone in the dipole's cell, with a search for lower electronic states, in our DFT code (560 atoms): 261 s on 16 vCPUs (AMD EPYC).", "a search of a defect's sites and shapes, with the learned potential PET-MAD, 2 runs (560 to 576 atoms): 389 to 756 s each on 16 vCPUs (AMD EPYC, Intel Xeon).", "r²SCAN relaxation of the defect in the dipole's cell, with a search for lower electronic states, in our DFT code, 24 runs (561 atoms): 18 to 138 s each on one H100.", "relaxations with a learned potential, and not DFT, 19 runs (561 to 577 atoms): 9 to 29 s each on one shared H100.", "r²SCAN relaxation of the host after the guest has left, in the dipole's cell, with a search for lower electronic states, in our DFT code, 4 runs (560 atoms): 19 to 62 s each on one H100.", "HSE06 single point of the defect in the dipole's cell, with a search for lower electronic states, in our DFT code, 3 runs (561 atoms): 29 to 31 s each on one H100.", "HSE06 single point of the host alone in the dipole's cell, with a search for lower electronic states, in our DFT code (560 atoms): 32 s on one H100.", "r²SCAN relaxation of carriers that the clean core traps, in the dipole's cell, with a search for lower electronic states, in our DFT code, 2 runs (560 atoms): 290 to 336 s each on 16 vCPUs (AMD EPYC).", "dielectric-dependent r²SCAN hybrid single point of the defect in the dipole's cell, with a search for lower electronic states, in our DFT code (561 atoms): 38 s on one H100.", "dielectric-dependent r²SCAN hybrid single point of the host alone in the dipole's cell, with a search for lower electronic states, in our DFT code (560 atoms): 39 s on one H200.", "r²SCAN relaxation of the host alone in the perfect supercell, with a search for lower electronic states, in our DFT code (576 atoms): 245 s on 16 vCPUs (AMD EPYC).", "r²SCAN relaxation of the defect in the perfect supercell, with a search for lower electronic states, in our DFT code, 14 runs (577 atoms): 19 to 108 s each on one H100.", "HSE06 single point of the defect in the perfect supercell, with a search for lower electronic states, in our DFT code, 5 runs (577 atoms): 30 to 57 s each on one H100.", "HSE06 single point of the host alone in the perfect supercell, with a search for lower electronic states, in our DFT code (576 atoms): 29 s on one H200.", "dielectric-dependent r²SCAN hybrid single point of the defect in the perfect supercell, with a search for lower electronic states, in our DFT code (577 atoms): 72 s on one H100.", "dielectric-dependent r²SCAN hybrid single point of the host alone in the perfect supercell, with a search for lower electronic states, in our DFT code (576 atoms): 36 s on one H200."]}